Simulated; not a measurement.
{"formula": "C6H3ClN3S2Se2", "space_group": "P2_12_12_1", "property": "Bader charges", "method": {"name": "r²SCAN+rVV10, with Bader's analysis of the density", "program": "our DFT code", "known_error": "In our tests on over 100 crystals, our DFT code's and VASP's mean charges of an element differed by 0.01 e in the median, and by about 0.3 e at most, in perchlorates, where our DFT code's match a calculation with all the electrons."}, "notes": ["Sites are numbered by element in the order of the structure's list, and are given only where an element's atoms differ by 0.05 e or more.", "A Bader charge is not an oxidation state: in a salt it's usually smaller, and in an alloy it also counts how the atoms share the space.", "Our own script averages the atoms' charges, and gives any maximum of the density on a bond between two like atoms of a non-metal or metalloid to those atoms.", "The remaining notes are on the crystal's structure and ground state.", "r²SCAN+rVV10 can choose the wrong magnetic order, or give one to a crystal that really has none."], "caution": "The crystal's structure or ground state is in some doubt; see the notes after the results.", "structure": {"cell": {"a": 4.115, "b": 14.938, "c": 15.984}, "sites": [["C", "4a", 0.0165, 0.0956, 0.3047], ["C", "4a", 0.0609, 0.8626, 0.4565], ["C", "4a", 0.1289, 0.5175, 0.0663], ["C", "4a", 0.1331, 0.596, 0.1177], ["C", "4a", 0.1843, 0.0207, 0.2777], ["C", "4a", 0.2061, 0.9435, 0.3302], ["H", "4a", 0.0369, 0.3066, 0.0794], ["H", "4a", 0.0806, 0.3731, 0.987], ["H", "4a", 0.1864, 0.1515, 0.9724], ["N", "4a", 0.0449, 0.9437, 0.4061], ["N", "4a", 0.1263, 0.1273, 0.8087], ["N", "4a", 0.214, 0.4869, 0.4952], ["Se", "4a", 0.1135, 0.9894, 0.6735], ["Se", "4a", 0.1481, 0.3048, 0.5723], ["S", "4a", 0.0495, 0.6264, 0.7839], ["S", "4a", 0.0271, 0.3957, 0.4623], ["Cl", "4a", -0.0095, 0.1888, 0.2415]], "relaxed_in": "r²SCAN+rVV10", "starting_structure": "a measured one from the Crystallography Open Database"}, "values": {"mean_charges_e": {"C": 0.39, "H": 0.06, "N": -1.34, "Se": 0.34, "S": 0.51, "Cl": -0.22}, "charges_of_unlike_sites_e": {"C1": 0.13, "C2": 0.33, "C3": 1.15, "C4": -0.2, "C5": -0.21, "C6": 1.15, "N1": -1.28, "N2": -1.36, "N3": -1.37, "Se1": 0.37, "Se2": 0.31}, "mean_basin_volumes_Å3": {"C": 8.2, "H": 7.0, "N": 13.9, "Se": 26.5, "S": 21.9, "Cl": 29.0}}, "ground_state": {"method": "r²SCAN+rVV10", "program": "our DFT code", "energy_above_hull_meV_per_atom": 356, "magnetic_order": "ferromagnetic", "kind_of_order_is_decided_in_this_method": false}, "notes_on_the_results": {"notes": ["The basins leave out 3% of the cell, where the density is under 0.001 electrons per bohr³.", "The remaining notes are on the crystal's structure and ground state.", "Another structure of this formula, in space group P2_1/c, made of separate C₆H₃N₃Se₂S₂Cl molecules whose atoms are bonded differently, lies 14 meV per atom below the crystal.", "The magnetic order is undecided, since a rougher run with opposed spins, which are slight within the atomic spheres, ended near or below parallel spins and wasn't followed up.", "In r²SCAN+rVV10, a gap as narrow as this crystal's is often half the real one, or less."]}, "run_times": {"this_property": ["Our DFT code, r²SCAN+rVV10 single point with Bader charges (68 atoms, 40 k-points, spin-polarised): 4.2 min on 16 vCPUs (Intel Xeon)."]}}